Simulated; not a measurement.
{"formula": "Ba2GaTiS5", "space_group": "Cmc2_1", "property": "magnetic ground state among collinear orders", "method": {"name": "r²SCAN+rVV10", "program": "dft", "known_error": "On insulators without a U in our tests, it told rightly whether a magnet has a net moment or is an antiferromagnet in 124 of 135, missed measured ordered moments by 0.4 μB on average, and gave an order to 9 of 22 that really have none. Its competing phases and elements may have used any of our builds. Put on one zero, their energies agreed within 0.13 meV per atom in nine of ten, but about one magnetic run in fifty ended in another state."}, "notes": ["The moments are spins alone, and a site's is that within a sphere whose radius is about 0.4 of its atom's shortest bond.", "A label such as S4 counts that element's sites, in the structure's order.", "Without a U, the gap in r²SCAN+rVV10 of a compound with moments on an open d shell can be several times too narrow."], "caution": "Some of these results are doubtful; see the notes after them.", "structure": {"cell": {"a": 3.944, "b": 17.7, "c": 12.508}, "sites": [["Ba", "4a", 0, 0.1211, 0], ["Ba", "4a", 0, 0.1352, 0.3802], ["Ga", "4a", 0, 0.4374, 0.2514], ["Ti", "4a", 0, 0.2118, 0.6675], ["S", "4a", 0, 0.0555, 0.6495], ["S", "4a", 0, 0.294, 0.0446], ["S", "4a", 0, 0.3122, 0.3061], ["S", "4a", 0, 0.343, 0.6859], ["S", "4a", 0, 0.5005, 0.4048]], "relaxed_in": "r²SCAN+rVV10", "starting_structure": "a calculated one from the Alexandria database"}, "values": {"magnetic_order": "antiferromagnetic", "kind_of_order_is_decided_in_this_method": true, "net_moment_μB_per_formula_unit": 0.0, "site_moments_μB": {"Ti": [0.78, -0.78], "S4": [0.03, -0.03]}, "list_of_orders": [{"order": "spins opposed in none of the Ti–Ti pairs at 3.94 Å, all at 6.70 Å and all at 9.07 Å", "energy_meV_per_magnetic_atom": -1.6}, {"order": "the ground state's order (spins opposed in none of the Ti–Ti pairs at 3.94 Å, all at 6.70 Å and none at 9.07 Å)", "energy_meV_per_magnetic_atom": -1.6}, {"order": "spins opposed in none of the Ti–Ti pairs at 3.94 Å, half at 6.70 Å and none at 9.07 Å", "energy_meV_per_magnetic_atom": -0.8}, {"order": "spins opposed in none of the Ti–Ti pairs at 3.94 Å, half at 6.70 Å and all at 9.07 Å", "energy_meV_per_magnetic_atom": -0.8}, {"order": "parallel spins", "energy_meV_per_magnetic_atom": 0}, {"order": "spins opposed in all of the Ti–Ti pairs at 3.94 Å, half at 6.70 Å and half at 9.07 Å", "energy_meV_per_magnetic_atom": 11.5}]}, "ground_state": {"method": "r²SCAN+rVV10", "program": "dft", "energy_above_hull_meV_per_atom": 46}, "notes_on_the_results": {"notes": ["By their coarse meshes of k-points, the list's energies can be several meV off.", "Spins are parallel out to 3.94 Å, and opposed in all of the Ti–Ti pairs at 6.70 Å and in none at 7.89 Å. The spins form alternating (001) layers, 6.3 Å apart.", "This is the lowest state found from nine collinear starts. The list's distances and energies, per Ti, are from rougher runs with fewer k-points, on the structure relaxed from parallel spins. With the full k-points, and relaxed only where that promised a gain, this state lies 1.6 meV per Ti below parallel spins. Relaxing this order promised next to no gain, so its structure is the one to which the parallel start relaxed. The list leaves out further states, from +0.1 up."]}}